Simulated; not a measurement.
{"formula": "TiW3N4", "space_group": "Pm-3m", "property": "surface energy and work function", "of": {"face": "(1 0 0)", "terminations": ["TiWN2, with W2N2 at 2.15 Å beneath it as cut", "W2N2, with TiWN2 at 2.15 Å beneath it as cut"]}, "method": {"name": "r²SCAN on a slab", "program": "dft", "known_error": "In our r²SCAN tests, work functions were 0.2 eV too low on average and up to 0.7 (37 faces of 16 crystals), and five elements' mean surface energies within 21% of measurement; compounds' are untested."}, "notes": ["The surface stress is rough: in our test on one face of a metal, it went from 0.8 to 1.9 N/m with the mesh and the thickness.", "The cut breaks 21.6 Ti–W (3.04 Å), 21.6 W–W (3.04 Å), 16.2 W–N (2.15 Å) and 5.4 Ti–N (2.15 Å) bonds per nm², for the two new faces together.", "The slab's two sides differ, so its energy and stress are their means, and any pair of numbers is in the order of the terminations.", "The slab is bare and stoichiometric. A learned potential (PET-OMat) chose its cut and starting positions, from which r²SCAN relaxed it, with its middle held. A reconstruction may have been missed, and no other thickness was tried.", "The values leave out spin–orbit coupling."], "caution": "Some of these results are doubtful; see the notes after them.", "structure": {"cell": {"a": 4.305}, "sites": [["Ti", "1a", 0, 0, 0], ["W", "3c", 0, 0.5, 0.5], ["N", "1b", 0.5, 0.5, 0.5], ["N", "3d", 0.5, 0, 0]], "relaxed_in": "r²SCAN", "starting_structure": "an ordered model of a disordered alloy, made by putting other elements into a structure from the Materials Project or the Crystallography Open Database and relaxing it with the learned potential PET-OMat", "slab": {"atoms": 24, "thickness_A": 12.9, "surface_cell": {"a": 4.31, "b": 4.31, "gamma": 90.0}}}, "values": {"mean_surface_energy_J_per_m2": null, "work_function_eV": [3.58, 3.42], "mean_tensile_surface_stress_averaged_over_directions_N_per_m": 17.1, "outer_atoms_move_out_from_slab_middle_A": [{"Ti": 0.31, "W": 0.47, "N": 0.61}, {"W": -0.11, "N": {"least": 0.27, "greatest": 0.38}}]}, "ground_state": {"method": "r²SCAN", "program": "dft", "energy_above_hull_meV_per_atom": 534, "magnetic_order": "none"}, "notes_on_the_results": {"notes": ["Relaxed in a learned potential, the crystal would itself distort in this face's cell. That may have lowered the surface energy by up to 1.30 J/m², so it isn't given as a value. The slab's free planes may have distorted too, so its other values are less sure.", "The atoms of so soft a crystal can stay where the learned potential left them, with forces under the limit, so the outer atoms' moves are unsure.", "The final run, on a finer mesh than the relaxation's, leaves forces of up to 0.14 eV/Å, so the moves are rough."]}, "run_times": {"this_property": ["The learned potential PET-OMat, first guess at the structure, which DFT may not use (8 atoms): 10 s on 4 vCPUs (Intel Xeon).", "The learned potential PET-OMat, screening and relaxations of candidate slabs, 3 runs (at most 112 atoms): from 56 s (1 face) to 2.8 min (7 faces) on 16 vCPUs (AMD EPYC), summing to 4.7 min.", "r²SCAN relaxation in a fixed cell, 4 runs (cell with vacuum): from 20 s (24 atoms, 81 k-points, 9 steps) to 4.9 min (64 atoms, 27 k-points, 20 steps) on 16 vCPUs (AMD EPYC), summing to 9.2 min.", "r²SCAN single point, 4 runs (cell with vacuum): from 12 s (24 atoms, 169 k-points) to 99 s (64 atoms, 52 k-points) on 16 vCPUs (AMD EPYC), summing to 4.0 min.", "r²SCAN single point, 3 runs (8 atoms): from 14 s (2,187 k-points) to 35 s (2,496 k-points) on 4 vCPUs (AMD EPYC), summing to 65 s.", "Together these used 4.9 vCPU-hours.", "These runs were for 4 cuts of its faces together."]}}